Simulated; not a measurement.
{"formula": "SrCaCuO3", "space_group": "C2/m", "property": "infrared spectrum", "method": {"name": "r²SCAN, from the harmonic vibrations at Γ and the Born charges, with those charges from Berry phases, and with the electronic permittivity in HSE06", "program": "dft", "known_error": "In our tests of r²SCAN on 200 measured infrared and Raman lines of 41 crystals, half of the frequencies were within 1.6% and nine in ten within 7%, soft ones worst, but no intensity was compared with a measurement; none of those tests was on a magnet."}, "notes": ["In our tests HSE06's electronic permittivity was 5% below the measured one in MnO, and 7 to 25% below PBEsol+U's in four oxides.", "By symmetry, the optical modes are 12Ag + 6Bg, seen in Raman spectra alone; and 5Au + 10Bu, seen in infrared spectra alone.", "Only a few kinds of bond are examined in naming a mode's motion, so it may also stretch others.", "The magnetic order has less symmetry than the atoms, and the modes are averaged over its domains, so any splitting that it causes is left out.", "The lines are at their harmonic, transverse frequencies. Stability away from Γ wasn't calculated. Intensities are areas, averaged over directions and for a mole of the formula as it's written. A relative one has the largest as 100, and is null where symmetry forbids the line. Brackets give the direction of the field that is absorbed. Only the main shares of the kinetic energy are given.", "The remaining notes are on the crystal's structure and ground state.", "r²SCAN can choose the wrong magnetic order, or give one to a crystal that really has none."], "caution": "Some of these results are doubtful; see the notes after them.", "values": {"infrared_active_lines": 15, "strongest_line_cm-1": 599, "its_intensity_km_per_mol": 528, "total_intensity_km_per_mol": 3430, "highest_polar_longitudinal_frequency_cm-1": 675, "lines": [{"frequency_cm-1": 117, "symmetry": "Bg", "relative_intensity": null, "raman_active": true, "kinetic_energy": "Sr 91%"}, {"frequency_cm-1": 121, "symmetry": "Ag", "relative_intensity": null, "raman_active": true, "kinetic_energy": "Cu 71%, Sr 16%"}, {"frequency_cm-1": 130, "symmetry": "Ag", "relative_intensity": null, "raman_active": true, "kinetic_energy": "Sr 76%"}, {"frequency_cm-1": 133, "symmetry": "Au (∥ b)", "relative_intensity": 0, "raman_active": false, "kinetic_energy": "Sr 55%, Ca 35%"}, {"frequency_cm-1": 145, "symmetry": "Bg", "relative_intensity": null, "raman_active": true, "kinetic_energy": "Cu 67%, O 30%"}, {"frequency_cm-1": 164, "symmetry": "Ag", "relative_intensity": null, "raman_active": true, "kinetic_energy": "Cu 70%, O 18%"}, {"frequency_cm-1": 165, "symmetry": "Bu (⊥ b)", "relative_intensity": 33, "raman_active": false, "kinetic_energy": "Cu 44%, Sr 38%"}, {"frequency_cm-1": 168, "symmetry": "Bu (⊥ b)", "relative_intensity": 6, "raman_active": false, "kinetic_energy": "Sr 50%, Ca 35%"}, {"frequency_cm-1": 173, "symmetry": "Bg", "relative_intensity": null, "raman_active": true, "kinetic_energy": "Ca 93%"}, {"frequency_cm-1": 188, "symmetry": "Ag", "relative_intensity": null, "raman_active": true, "kinetic_energy": "Sr 57%, Ca 18%, Cu 16%"}, {"frequency_cm-1": 190, "symmetry": "Au (∥ b)", "relative_intensity": 49, "raman_active": false, "kinetic_energy": "Ca 47%, Cu 32%"}, {"frequency_cm-1": 203, "symmetry": "Bu (⊥ b)", "relative_intensity": 16, "raman_active": false, "kinetic_energy": "O 86%"}, {"frequency_cm-1": 207, "symmetry": "Ag", "relative_intensity": null, "raman_active": true, "kinetic_energy": "O 84%"}, {"frequency_cm-1": 238, "symmetry": "Bu (⊥ b)", "relative_intensity": 39, "raman_active": false, "kinetic_energy": "Ca 46%, Cu 33%"}, {"frequency_cm-1": 260, "symmetry": "Ag", "relative_intensity": null, "raman_active": true, "kinetic_energy": "Ca 62%, Sr 28%"}, {"frequency_cm-1": 273, "symmetry": "Bu (⊥ b)", "relative_intensity": 8, "raman_active": false, "kinetic_energy": "Ca 47%, O 23%, Sr 21%"}, {"frequency_cm-1": 277, "symmetry": "Ag", "relative_intensity": null, "raman_active": true, "kinetic_energy": "Ca 84%"}, {"frequency_cm-1": 306, "symmetry": "Bu (⊥ b)", "relative_intensity": 81, "raman_active": false, "kinetic_energy": "O 76%, Ca 15%"}, {"frequency_cm-1": 313, "symmetry": "Ag", "relative_intensity": null, "raman_active": true, "kinetic_energy": "O 96%"}, {"frequency_cm-1": 317, "symmetry": "Bg", "relative_intensity": null, "raman_active": true, "kinetic_energy": "O 98%"}, {"frequency_cm-1": 329, "symmetry": "Au (∥ b)", "relative_intensity": 10, "raman_active": false, "kinetic_energy": "O 97%"}, {"frequency_cm-1": 332, "symmetry": "Au (∥ b)", "relative_intensity": 98, "raman_active": false, "kinetic_energy": "O 81%, Cu 18%"}, {"frequency_cm-1": 354, "symmetry": "Bg", "relative_intensity": null, "raman_active": true, "kinetic_energy": "O 83%, Cu 17%"}, {"frequency_cm-1": 359, "symmetry": "Bu (⊥ b)", "relative_intensity": 6, "raman_active": false, "kinetic_energy": "O 82%"}, {"frequency_cm-1": 379, "symmetry": "Ag", "relative_intensity": null, "raman_active": true, "kinetic_energy": "O 83%, Cu 16%"}, {"frequency_cm-1": 390, "symmetry": "Ag", "relative_intensity": null, "raman_active": true, "kinetic_energy": "O 97%"}, {"frequency_cm-1": 401, "symmetry": "Bu (⊥ b)", "relative_intensity": 90, "raman_active": false, "kinetic_energy": "O 78%, Cu 20%"}, {"frequency_cm-1": 460, "symmetry": "Bu (⊥ b)", "relative_intensity": 44, "raman_active": false, "kinetic_energy": "O 96%", "motion": "stretches Cu–O"}, {"frequency_cm-1": 490, "symmetry": "Bu (⊥ b)", "relative_intensity": 68, "raman_active": false, "kinetic_energy": "O 94%", "motion": "stretches Cu–O"}, {"frequency_cm-1": 492, "symmetry": "Ag", "relative_intensity": null, "raman_active": true, "kinetic_energy": "O 89%", "motion": "stretches Cu–O"}, {"frequency_cm-1": 511, "symmetry": "Ag", "relative_intensity": null, "raman_active": true, "kinetic_energy": "O 95%", "motion": "stretches Cu–O"}, {"frequency_cm-1": 595, "symmetry": "Bg", "relative_intensity": null, "raman_active": true, "kinetic_energy": "O 87%", "motion": "stretches Cu–O"}, {"frequency_cm-1": 599, "symmetry": "Au (∥ b)", "relative_intensity": 100, "raman_active": false, "kinetic_energy": "O 87%", "motion": "stretches Cu–O"}]}, "structure": {"cell": {"a": 12.828, "b": 3.841, "c": 6.774, "beta": 105.24}, "sites": [["Sr", "4i", 0.1471, 0, 0.0754], ["Ca", "4i", 0.1492, 0, 0.5721], ["Cu", "4i", 0.4987, 0, 0.7318], ["O", "4i", 0.0008, 0, 0.2675], ["O", "4i", 0.3404, 0, 0.6593], ["O", "4i", 0.3445, 0, 0.184]], "relaxed_in": "r²SCAN", "starting_structure": "a calculated one from the Alexandria database"}, "ground_state": {"method": "r²SCAN", "program": "dft", "energy_above_hull_meV_per_atom": 8, "magnetic_order": "antiferromagnetic"}, "notes_on_the_results": {"notes": ["The second strongest line, at 332 cm⁻¹, is 98% as strong as the strongest, so a small error could make them change places.", "The Born charges, as means over directions and each element's atoms, are 2.49 for Sr, 2.42 for Ca, 1.47 for Cu and −2.12 for O. A line's dipole needn't follow from the mean Born charges, since their principal values run from 0.14 to 2.49 for Cu and from −3.15 to −1.40 for O.", "The remaining notes are on the crystal's structure and ground state.", "Without a U, the gap in r²SCAN of a compound with moments on an open d shell can be several times too narrow."]}, "run_times": {"this_property": ["r²SCAN finite-difference Γ-point phonons with their ground state (24 atoms, 80 k-points, spin-polarised): 43 min on 16 vCPUs (Intel Xeon).", "r²SCAN single point with Berry-phase polarisation, 37 runs (24 atoms, 180 k-points, spin-polarised): 67 s to 4.0 min each on 16 vCPUs, summing to 90 min.", "HSE06 single point (24 atoms, 36 k-points, spin-polarised): 2.2 min on 16 vCPUs (Intel Xeon).", "HSE06 DFPT permittivity and Born charges with their ground state (24 atoms, 36 k-points, further k-points of its own for the field's response, spin-polarised): 17 min on 32 vCPUs (Intel Xeon).", "Together these used 45 vCPU-hours."]}}